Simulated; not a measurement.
{"material": "amorphous SiO₂/largely crystalline HfO₂ with an oxide layer of Pm", "family": "dipole layers between amorphous silica and largely crystalline hafnia", "design": {"dopant": "Pm", "codopant": null, "share": 50}, "added_cations_1e14_per_cm2": {"Pm": 7.26}, "method": "Learned potentials made this structure. NEP89 quenched the two films, and PET-MAD relaxed them, and then, with every mass set to 25 u, melted the middle of the stack at 5000 K, held it at 3200 K for 4.5 ps, cooled it to 1400 K in 9 ps and then to 100 K, and relaxed it. r²SCAN in our DFT code at 500 eV (PAW, Γ point, dipole correction) then relaxed it for up to 12 steps, towards 0.12 eV/Å. Atoms tagged 0 stayed where the potentials put them, and those tagged 2 moved as one body. The undoped stacks' and crystalline oxides' values were calculated beforehand in our DFT code, with the same PAW files. A threshold shift is the vacuum step of a blank, which is the same stack with a layer of HfO₂, less this stack's. The learned potential is poor for open 4f shells, so it melted La in place of Pm, and only the DFT relaxation tells the two apart. There Pm is trivalent, with its 4f electrons held in the core, so their levels are left out of the gap.", "check_against_measurements": "This method missed its check: for six elements, differences between mean shifts were 0.32 V off, where 0.25 was allowed and predicting no change gives 0.44. That supports a large change's direction, and not its size. The other quantities are unchecked. No measured shift was compared for Pm.", "limits": "There is no silicon channel, gate metal or fixed charge, and the layer was put at the interface by hand. The potentials have no explicit long-range electrostatics. PET-MAD's energies favour large dipoles more than r²SCAN's do, so it probably exaggerates differences between layers. The slab's free faces can set its gap. The melt's height is fixed by an assumed volume for each oxide, which the added thickness mostly repeats.", "note": "This is one small glass. Its step scatters from glass to glass by 0.6 to 1.2 V, depending on the layer, so only the mean of many is a prediction. A state's shares are as our DFT code divides it among the atoms, and another division would give other shares.", "caution": "Some of these results are doubtful; see the notes after them.", "zero_of_the_shifts": "The blank only adds HfO₂ to HfO₂, which should shift nothing, yet its vacuum step lies 0.26 ± 0.05 V from that of the stack with no layer, for an unknown cause. So the zero of these shifts is unsure by about that much, and those from the blank were mostly more negative than the measured ones.", "threshold_shift_of_all_cells_V": {"mean": -0.532, "standard_error": 0.08, "cells": 127, "mean_from_the_stack_with_no_layer": -0.267}, "r2SCAN": {"vacuum_step_hafnia_less_silica_eV": 0.317, "slab_gap_eV": 3.881, "highest_filled_state_shares": {"Si": 0.0, "O": 0.95, "Hf": 0.04, "Pm": 0.0}, "lowest_empty_state_shares": {"Si": 0.23, "O": 0.71, "Hf": 0.0, "Pm": 0.06}, "threshold_shift_V": -1.278, "largest_force_left_eV_per_angstrom": 0.535, "dopants": {"Pm": {"effective_coordination_number": 4.69, "oxygen_bond_angstrom": 2.344, "share_of_its_oxygens_on_Si": 0.54, "share_of_its_oxygens_on_Hf": 0.5}}, "Si_O_Si_bridges": 41, "oxygens_on_one_Si": 14, "O_O_bonds": 0}, "structure_from_the_learned_potentials": {"cell_angstrom": [10.5, 10.5, 29.0], "elements": "Si O Si O O Si Si O Si O O O O Si O Si O O O O Si O Si O O Si Si Si O O O O Si O O Si O O O Si O O O Si O Si O O O O O O O Si Si O O O O O O O Si Si Si O Si O O Si O O Hf Hf Hf Hf Hf O O O Hf Hf O Hf Hf O O O O O O Hf O O O O O O Hf Hf O Hf O O O O O O Hf O O O Hf O Hf O Hf Hf O O O O O Hf O Hf O O O O O Hf Hf O Hf Hf O O O O O O O O O O O O Pm Pm O Pm Pm Pm O O O Pm O O Pm O O Pm", "tags": "11110010100100000000010111100001010100101010001010110011000111111111001122212222211122112112121211111212111212122212112122121212122112212111212211111111111111111111", "positions_angstrom": [[7.25, 4.818, 8.899], [4.432, 3.436, 17.314], [1.34, 2.059, 11.005], [0.134, 2.356, 11.969], [0.617, 8.298, 5.538], [5.634, 7.336, 8.218], [4.514, 2.042, 16.436], [6.863, 6.361, 8.668], [8.897, 9.426, 10.81], [8.092, 10.269, 7.614], [0.619, 5.64, 5.673], [4.944, 8.046, 9.504], [3.835, 1.949, 5.047], [0.667, 4.243, 6.503], [4.625, 6.351, 7.392], [8.202, 0.136, 6.019], [4.425, 3.103, 7.289], [7.179, 9.641, 5.208], [0.771, 4.534, 8.102], [8.822, 2.155, 8.248], [4.677, 1.736, 8.127], [6.183, 3.943, 9.758], [8.435, 2.931, 6.881], [2.499, 9.288, 9.615], [5.993, 1.283, 16.432], [2.616, 4.718, 10.91], [4.159, 1.345, 11.031], [1.352, 7.004, 6.134], [7.817, 1.752, 5.896], [5.42, 7.312, 5.046], [9.778, 3.491, 6.181], [10.462, 9.342, 10.224], [3.579, 0.453, 5.69], [4.165, 4.564, 11.394], [2.006, 3.444, 6.071], [3.893, 8.912, 10.397], [9.753, 10.49, 5.539], [1.272, 7.04, 7.767], [3.563, 8.016, 11.685], [5.799, 8.831, 5.612], [4.628, 10.289, 10.942], [2.869, 7.014, 5.585], [2.735, 1.504, 11.793], [7.788, 0.97, 8.662], [6.238, 1.427, 8.451], [0.658, 9.84, 6.035], [8.518, 5.091, 9.905], [2.009, 0.063, 5.481], [0.121, 6.489, 9.984], [0.725, 9.852, 7.644], [0.416, 7.03, 15.72], [8.869, 9.531, 12.4], [3.978, 0.544, 7.268], [3.627, 3.347, 5.893], [9.111, 6.438, 10.654], [1.117, 1.066, 9.71], [5.976, 8.555, 7.205], [4.214, 4.76, 5.294], [7.401, 4.099, 7.404], [5.366, 2.269, 11.708], [8.365, 7.888, 10.389], [3.95, 1.887, 9.537], [5.67, 3.893, 11.317], [1.148, 5.908, 8.878], [1.822, 7.713, 15.22], [1.84, 5.23, 12.211], [1.073, 10.028, 9.232], [9.416, 6.284, 12.228], [4.566, 9.791, 5.129], [4.319, 6.324, 5.79], [1.911, 3.422, 10.31], [2.544, 5.813, 9.702], [6.876, 4.405, 22.422], [9.464, 2.652, 23.521], [4.213, 9.654, 23.513], [0.065, 5.148, 16.475], [9.466, 9.652, 23.518], [8.317, 0.905, 23.946], [5.467, 6.153, 21.938], [2.745, 6.154, 22.133], [1.63, 4.405, 22.425], [5.609, 6.075, 19.772], [2.315, 4.967, 16.388], [0.509, 2.706, 19.737], [9.463, 6.151, 23.52], [5.507, 4.408, 23.897], [9.473, 1.352, 19.472], [9.387, 4.081, 20.077], [0.257, 7.907, 23.887], [6.576, 7.866, 20.208], [9.164, 6.044, 18.077], [1.63, 7.905, 22.417], [1.337, 0.765, 20.291], [8.315, 4.405, 23.949], [7.711, 2.612, 17.839], [0.256, 4.4, 23.895], [6.372, 6.47, 17.987], [1.493, 4.513, 20.278], [2.441, 7.77, 18.559], [2.833, 0.536, 18.744], [6.967, 0.917, 20.251], [6.879, 7.9, 22.418], [7.502, 2.894, 14.319], [2.743, 2.657, 22.137], [4.332, 0.788, 19.896], [4.065, 8.902, 18.869], [0.459, 3.74, 17.915], [0.218, 2.647, 21.939], [2.62, 4.39, 18.226], [7.997, 6.151, 22.127], [3.757, 5.993, 19.023], [5.464, 2.663, 21.937], [6.88, 0.905, 22.419], [2.742, 9.655, 22.125], [10.411, 9.686, 19.741], [5.506, 0.906, 23.886], [7.813, 0.586, 17.372], [5.631, 9.854, 19.833], [8.317, 7.898, 23.946], [9.11, 9.62, 18.132], [7.992, 2.656, 22.132], [3.066, 7.908, 23.944], [1.126, 8.832, 14.222], [4.213, 2.656, 23.523], [1.381, 9.554, 18.349], [1.627, 0.904, 22.419], [2.699, 6.831, 14.138], [3.066, 0.903, 23.944], [1.216, 6.17, 18.258], [0.215, 9.656, 21.933], [5.507, 7.905, 23.89], [8.076, 7.741, 18.283], [7.874, 2.749, 19.782], [3.066, 4.408, 23.954], [4.215, 6.155, 23.523], [10.371, 5.947, 19.787], [5.466, 9.65, 21.93], [6.561, 9.593, 18.025], [4.414, 2.453, 14.849], [6.637, 4.408, 20.204], [0.222, 6.15, 21.94], [1.437, 7.887, 20.303], [0.257, 0.9, 23.893], [7.989, 9.652, 22.137], [2.8, 8.048, 16.478], [7.83, 7.905, 16.301], [8.814, 5.045, 15.458], [0.604, 4.086, 14.731], [6.461, 1.065, 14.074], [9.334, 3.97, 13.304], [5.955, 8.778, 14.17], [6.816, 4.405, 16.154], [2.821, 4.314, 14.346], [9.132, 8.687, 14.687], [8.11, 0.211, 10.088], [6.56, 4.766, 12.287], [5.407, 6.023, 15.046], [5.399, 6.927, 13.024], [3.474, 0.892, 16.892], [8.308, 0.241, 15.527], [5.379, 8.119, 16.289], [2.372, 2.482, 18.821], [9.424, 7.834, 19.917], [1.336, 7.531, 12.23]]}, "structure_after_r2SCAN": {"cell_angstrom": [10.5, 10.5, 29.0], "elements": "Si O Si O O Si Si O Si O O O O Si O Si O O O O Si O Si O O Si Si Si O O O O Si O O Si O O O Si O O O Si O Si O O O O O O O Si Si O O O O O O O Si Si Si O Si O O Si O O Hf Hf Hf Hf Hf O O O Hf Hf O Hf Hf O O O O O O Hf O O O O O O Hf Hf O Hf O O O O O O Hf O O O Hf O Hf O Hf Hf O O O O O Hf O Hf O O O O O Hf Hf O Hf Hf O O O O O O O O O O O O Pm Pm O Pm Pm Pm O O O Pm O O Pm O O Pm", "tags": "11110010100100000000010111100001010100101010001010110011000111111111001122212222211122112112121211111212111212122212112122121212122112212111212211111111111111111111", "positions_angstrom": [[7.236, 4.814, 8.902], [4.446, 2.799, 16.991], [1.321, 2.019, 10.855], [0.033, 2.277, 11.705], [0.617, 8.298, 5.538], [5.634, 7.336, 8.218], [4.554, 1.507, 15.961], [6.863, 6.361, 8.668], [8.848, 9.415, 10.816], [8.092, 10.269, 7.614], [0.619, 5.64, 5.673], [4.954, 8.064, 9.484], [3.835, 1.949, 5.047], [0.667, 4.243, 6.503], [4.625, 6.351, 7.392], [8.202, 0.136, 6.019], [4.425, 3.103, 7.289], [7.179, 9.641, 5.208], [0.771, 4.534, 8.102], [8.822, 2.155, 8.248], [4.677, 1.736, 8.127], [6.157, 3.913, 9.707], [8.435, 2.931, 6.881], [2.442, 9.119, 9.633], [6.066, 0.811, 15.885], [2.589, 4.573, 10.778], [4.127, 1.301, 11.039], [1.352, 7.004, 6.134], [7.817, 1.752, 5.896], [5.42, 7.312, 5.046], [9.778, 3.491, 6.181], [10.419, 9.334, 10.254], [3.579, 0.453, 5.69], [4.12, 4.438, 11.343], [2.006, 3.444, 6.071], [3.864, 8.83, 10.413], [9.753, 10.49, 5.539], [1.272, 7.04, 7.767], [3.581, 7.854, 11.637], [5.799, 8.831, 5.612], [4.51, 10.224, 10.998], [2.869, 7.014, 5.585], [2.692, 1.584, 11.767], [7.788, 0.97, 8.662], [6.238, 1.427, 8.451], [0.658, 9.84, 6.035], [8.499, 5.092, 9.921], [2.009, 0.063, 5.481], [0.1, 6.491, 9.972], [0.725, 9.852, 7.644], [0.501, 6.534, 15.392], [8.692, 9.531, 12.4], [3.978, 0.544, 7.268], [3.627, 3.347, 5.893], [9.087, 6.455, 10.656], [1.202, 0.969, 9.622], [5.976, 8.555, 7.205], [4.214, 4.76, 5.294], [7.401, 4.099, 7.404], [5.392, 2.178, 11.615], [8.347, 7.886, 10.35], [3.938, 1.804, 9.525], [5.655, 3.782, 11.268], [1.127, 5.908, 8.87], [1.93, 7.22, 14.958], [1.69, 4.956, 12.032], [1.061, 9.93, 9.239], [9.416, 6.329, 12.23], [4.566, 9.791, 5.129], [4.319, 6.324, 5.79], [1.93, 3.317, 10.071], [2.528, 5.789, 9.685], [6.957, 3.844, 22.018], [9.545, 2.091, 23.117], [4.294, 9.094, 23.109], [0.042, 4.647, 16.124], [9.547, 9.091, 23.114], [8.398, 0.345, 23.542], [5.548, 5.592, 21.534], [2.826, 5.593, 21.729], [1.711, 3.844, 22.021], [5.634, 5.644, 19.351], [2.328, 4.426, 16.008], [0.414, 2.122, 19.308], [9.544, 5.59, 23.116], [5.588, 3.847, 23.493], [9.334, 1.012, 18.692], [9.362, 3.518, 19.746], [0.338, 7.346, 23.483], [6.808, 7.345, 19.832], [9.264, 5.495, 17.712], [1.711, 7.344, 22.013], [1.251, 0.196, 19.83], [8.396, 3.844, 23.545], [7.51, 2.222, 17.419], [0.337, 3.84, 23.49], [6.525, 5.894, 17.612], [1.528, 3.876, 19.882], [2.646, 7.093, 18.21], [2.76, 0.031, 18.182], [6.982, 0.394, 19.828], [6.96, 7.339, 22.014], [7.579, 2.436, 13.847], [2.824, 2.096, 21.733], [4.23, -0.045, 19.37], [4.51, 7.752, 18.599], [0.422, 3.295, 17.575], [0.299, 2.086, 21.535], [2.653, 3.784, 17.813], [8.078, 5.59, 21.723], [3.808, 5.258, 18.662], [5.545, 2.102, 21.533], [6.961, 0.344, 22.015], [2.824, 9.095, 21.721], [10.632, 8.92, 19.39], [5.587, 0.346, 23.482], [7.978, 0.133, 17.156], [5.743, 9.247, 19.423], [8.398, 7.337, 23.542], [9.212, 9.067, 17.94], [8.073, 2.096, 21.728], [3.147, 7.348, 23.54], [1.222, 8.394, 14.007], [4.294, 2.096, 23.119], [1.572, 8.896, 17.921], [1.708, 0.344, 22.015], [2.802, 6.382, 13.836], [3.147, 0.342, 23.54], [1.323, 5.633, 17.916], [0.296, 9.095, 21.529], [5.588, 7.344, 23.486], [8.216, 7.168, 17.992], [7.752, 2.315, 19.34], [3.147, 3.847, 23.55], [4.296, 5.594, 23.119], [10.439, 5.271, 19.402], [5.547, 9.09, 21.526], [6.635, 9.163, 17.618], [4.319, 2.125, 14.472], [6.642, 3.96, 19.814], [0.303, 5.589, 21.536], [1.618, 7.398, 19.921], [0.338, 0.339, 23.489], [8.07, 9.091, 21.732], [2.976, 7.493, 16.173], [7.977, 7.432, 16.02], [8.736, 4.612, 15.138], [0.52, 3.576, 14.401], [6.88, 0.366, 13.798], [9.237, 3.734, 13.053], [6.089, 8.34, 13.962], [6.728, 3.76, 15.639], [2.7, 3.795, 13.994], [9.233, 8.161, 14.439], [8.085, 0.208, 10.083], [6.542, 4.688, 12.208], [5.415, 5.553, 14.89], [5.227, 6.555, 12.967], [3.555, 0.295, 16.392], [8.52, -0.271, 15.317], [5.604, 7.532, 16.088], [2.244, 1.887, 18.319], [9.588, 7.164, 19.6], [1.44, 7.238, 12.069]]}, "notes_on_the_results": {"known_limit": "Where our DFT code holds a lanthanide's 4f shell in the core, it uses pslibrary's PAW files with an added f projector. That projector was set by agreement with VASP, so a repeat in VASP isn't wholly independent. "}, "run_times": ["melt and quench of 2 cells with the learned potential PET-MAD, 64 runs (164 atoms): 2,072 to 5,028 s each on 4 vCPUs (AMD EPYC, Intel Xeon).", "r²SCAN relaxation in our DFT code, 128 runs (164 atoms): 156 to 1,005 s each on 16 vCPUs (AMD EPYC, Intel Xeon).", "HSE06 single point in our DFT code, 4 runs (164 atoms): 430 to 716 s each on 16 vCPUs (AMD EPYC, Intel Xeon)."]}